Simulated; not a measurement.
{"formula": "ZrNiPtZn", "space_group": "F-43m", "property": "orbital make-up of the electronic states", "method": {"name": "r²SCAN, with Löwdin's projections of the states", "program": "our DFT code", "known_error": "In our tests on 61 crystals, our DFT code and VASP agreed within 0.05 eV on a centre and 1 point on a share nine times in ten, but another choice of orbitals often changes a share by 10 to 60% of itself, and typically moves a centre by 0.1 eV, or by 0.3 for an early metal's d and 0.7 for a metal's p."}, "notes": ["Our DFT code projects the states on free atoms' orbitals, made orthogonal by Löwdin's method, and our own script averages over energy, so counts and shares are approximate.", "A shell's centre is the mean energy of the middle 80% of its filled states, over all its element's atoms, and its marks are the means around their 10% and 90% points. Its count includes its share of the bonds, so a formally empty shell has one too.", "In our tests against measurement (in arXiv:1505.05245 and arXiv:2007.11150), r²SCAN put the d states of Zn and Cd 1.6 to 3.2 eV too high.", "Energies are from the Fermi level, and states are counted down to −12 eV, or −17 for Zr 4d and Zn 3d. A shell may have gaps between its marks, so its centre is a mean and needn't be a level. Weight in a distant band can pull a mark far out, and the centre too.", "Densities of states are of both spins, and are converged to about 5%, except beside narrow peaks and in dips. Those at the Fermi level are averaged over about 0.1 eV, so beside a steep edge they take in its tail.", "The rest of the states lies in shells that aren't named, such as most elements' outer s, or in no orbital, as between the atoms. Most metals' empty p shells aren't projected on, so their neighbours' counts and shares take in part of that weight.", "These states are calculated without spin–orbit coupling, which would split Pt 5d."], "caution": "The crystal's structure or ground state is in some doubt; see the notes after the results.", "values": {"filled_shells": {"Zr 4d": {"electrons_per_atom": 3.3, "centre_eV": -3.04, "lower_mark_eV": -5.9, "upper_mark_eV": -0.5}, "Ni 3d": {"electrons_per_atom": 8.9, "centre_eV": -1.97, "lower_mark_eV": -3.2, "upper_mark_eV": -1.0}, "Pt 5d": {"electrons_per_atom": 9.0, "centre_eV": -4.05, "lower_mark_eV": -5.7, "upper_mark_eV": -2.4}, "Zn 3d": {"electrons_per_atom": 10.0, "centre_eV": -7.3, "lower_mark_eV": -7.5, "upper_mark_eV": -6.7}}, "states_at_the_fermi_level_per_eV_per_atom": 0.4, "mean_states_per_eV_per_atom_in_ranges_from_the_fermi_level": {"−1.5 to 0 eV": 0.64, "−0.3 to 0 eV": 0.53, "0 to 0.3 eV": 0.47, "0 to 1.5 eV": 0.43}, "shares_at_the_fermi_level_percent": {"Zr 4d": 33, "Ni 3d": 27, "Pt 5d": 14, "the rest": 25}, "states_at_the_fermi_level_per_eV_per_atom_of_its_element": {"Zr 4d": 0.54, "Ni 3d": 0.44, "Pt 5d": 0.22, "Zn 3d": 0.007}}, "structure": {"cell": {"a": 6.26}, "sites": [["Zr", "4a", 0, 0, 0], ["Ni", "4c", 0.25, 0.25, 0.25], ["Pt", "4d", 0.75, 0.75, 0.75], ["Zn", "4b", 0.5, 0.5, 0.5]], "relaxed_in": "r²SCAN", "starting_structure": "a calculated one from the Open Quantum Materials Database"}, "ground_state": {"method": "r²SCAN", "program": "our DFT code", "energy_above_hull_meV_per_atom": 82, "magnetic_order": "antiferromagnetic"}, "notes_on_the_results": {"notes": ["Within 1.5 eV of the Fermi level the density of states, per eV and atom and averaged over about 0.1 eV, is highest (1.15) at the lower end of that range. Within 1.5 eV of the Fermi level it is lowest (0.18) at +1.20 eV.", "The remaining notes are on the crystal's structure and ground state.", "Only some starts reach its moments, and DFT often gives such a metal moments that the real one lacks, so this one's may not be real."]}, "run_times": {"this_property": ["Our DFT code, r²SCAN single point with density of states (8 atoms, 10×10×10 k-mesh, 17×17×17 k-mesh for the density of states, spin-polarised): 1.7 min on 16 vCPUs (Intel Xeon)."]}}